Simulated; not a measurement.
{"material": "Zr on InP(110)", "family": "semiconductors under one contact", "design": {"semiconductor": "InP", "face": "(110)", "contact": "Zr"}, "name": "Zr on InP(110)", "semiconductor": "InP", "semiconductor_face": "(110)", "contact": "Zr", "contact_structure": "hcp", "contact_space_group": "P6_3/mmc", "spin": "none, so any magnetic order is left out", "terminating_element": null, "segregated_element": null, "method": "Periodic cells of alternating semiconductor and contact, each with two interfaces and its own orientation of the contact, which takes the strain. The learned potential PET-MAD chose each cell's endings and arrangement. Our DFT code then relaxed all but the semiconductor's middle in r²SCAN (PAW, 480 eV). A barrier joins r²SCAN's Fermi level to the bulk's HSE06 band edges through the electrostatic potential in that middle, with spin–orbit coupling in the valence edge. It and the interface energy are means of the cell's two interfaces. The interface energy is against the bulk semiconductor and the strained contact, whose strain energy is the learned potential's, at the chemical potentials given, and against the pure element for any added atoms. A relaxation has settled once its forces are under 0.12 eV/Å and the next step promises under 0.03 eV, or once they are under 0.35 eV/Å and two steps have gained under 0.03 eV.", "check_against_measurements": {"summary": "The calculated electron barriers were compared with 84 published values, for cleanly laid metals and a few silicides on 16 semiconductors, and their difference between two semiconductors under one contact was 0.42 eV off (root mean square), or 0.38 eV without two partly finished cases. Diamond, SiC, GaN and ZnO were then set aside, as their barriers had been 0.6 to 1.2 eV off in separate checks of changing the contact, and on the other eleven it was 0.30 eV off, against 0.58 eV for predicting none, with barriers that were 0.16 eV too low on average, and nearly 0.4 eV on ZnS, ZnTe and CdTe. The difference between two contacts on one III–V crystal was worse than predicting none, and so was that between two nitrides or other such compounds on Si or Ge. On Ge, counting a later comparison, six of the seven contacts that were calculated under 0.35 eV measure 0.49 to 0.60. The ordered alloys, InAs, GaSb, AlSb, AlP, BP, BAs, BeTe, CdSe, the polar faces of CdS, compound contacts on any of these but Si and Ge, hole barriers, interface energies and the effect of changing the face are unchecked.", "properties": {"electron barrier": {"bar": "missed, with an error in a change of 0.42 eV, against a bar of 0.40 and 1.50 for predicting no change, once two partly finished cases are counted", "least_change_taken_as_resolved": "0.45 eV"}}, "failed": {"a barrier's change between two contacts on one III–V crystal": "an error in a change of 0.22 eV, against a bar of 0.40 and 0.17 for predicting no change", "a barrier's change between two nitrides or other such compounds on Si or Ge": "an error in a change of 0.36 eV, against a bar of 0.40 and 0.26 for predicting no change"}}, "notes": ["every interface is clean and at 0 K; the search lets the outer 3 to 4 Å of each crystal mix, which for a reactive metal can take up most or all of the contact, as that may be only 11 Å thick", "the search is short and can miss the lowest arrangement, and the barriers have no image lowering or band bending", "VASP supplied the band edges' small steps from the k-mesh to the true extrema, and the spin–orbit shift", "the k-mesh is shifted to leave out the zone's centre, so states at a band's very edge aren't sampled; a negative barrier means that the Fermi level lies in the band, and its size is rough"], "caution": "Some of these results are doubtful; see the notes after them.", "electron_barrier_eV": 0.3, "hole_barrier_eV": 1.04, "hse06_band_gap_eV": 1.34, "interface_energy_J_per_m2": -2.78, "values_are": "means over the cells", "cells_without_a_result": 0, "barrier_standard_error_eV": 0.11, "barrier_standard_error_is": "from these cells' scatter", "chemical_potentials_against_the_elements_eV": {"In": -0.38, "P": -0.38, "Zr": 0.0}, "cells": [{"contact_face": "(10-10)", "contact_strains_percent": [5.1, -6.5], "area_angstrom2": 49.3, "formula": "In21P27Zr26", "electron_barrier_eV": 0.4, "hole_barrier_eV": 0.93, "interface_energy_J_per_m2": -2.98, "k_mesh": [4, 4, 1], "largest_force_eV_per_angstrom": 0.064, "relaxation_settled": true, "thickest_mixed_layer_angstrom": 4.6, "contact_atoms": 26, "contact_atoms_over_3.6_angstrom_from_the_semiconductors": 3, "structure_from_the_learned_potential": {"lattice_angstrom": [[0.0, 5.904, 0.0], [-8.349, 0.0, 0.0], [3.242, 2.685, 35.375]], "species": ["Zr", "Zr", "Zr", "P", "P", "P", "P", "Zr", "Zr", "Zr", "Zr", "P", "Zr", "P", "In", "In", "In", "P", "In", "P", "In", "In", "P", "P", "In", "In", "P", "P", "In", "In", "P", "P", "In", "In", "P", "P", "In", "In", "P", "P", "In", "In", "P", "P", "P", "P", "In", "In", "In", "In", "P", "Zr", "P", "In", "Zr", "Zr", "Zr", "P", "Zr", "Zr", "P", "P", "Zr", "Zr", "Zr", "Zr", "Zr", "Zr", "Zr", "Zr", "Zr", "Zr", "Zr", "Zr"], "cartesian_positions_angstrom": [[-6.477, 4.142, -14.367], [-3.007, 0.03, -14.7], [-0.889, 2.573, -14.944], [-7.331, 1.163, -13.822], [-8.893, 4.736, -13.457], [-4.596, 4.796, -12.817], [-2.467, 1.864, -12.736], [-5.046, 1.661, -12.619], [-2.338, 5.128, -11.597], [-8.398, 2.545, -11.869], [-7.048, 5.404, -11.54], [-0.595, 0.623, -10.202], [-2.688, 2.155, -9.873], [-3.839, 4.43, -9.432], [-5.908, 2.646, -9.805], [-0.341, 3.971, -9.239], [-4.143, 5.886, -7.29], [-2.107, 1.564, -7.355], [-0.012, 0.082, -7.263], [-6.223, 1.522, -7.402], [-2.087, 2.952, -5.218], [-6.262, 2.952, -5.218], [-4.174, 4.428, -5.218], [0.0, 4.428, -5.218], [0.0, 0.0, -3.131], [-4.174, 0.0, -3.131], [-2.087, 1.476, -3.131], [-6.262, 1.476, -3.131], [-6.262, 2.952, -1.044], [-2.087, 2.952, -1.044], [0.0, 4.428, -1.044], [-4.174, 4.428, -1.044], [-4.174, 0.0, 1.044], [0.0, 0.0, 1.044], [-6.262, 1.476, 1.044], [-2.087, 1.476, 1.044], [-2.087, 2.952, 3.131], [-6.262, 2.952, 3.131], [-4.174, 4.428, 3.131], [0.0, 4.428, 3.131], [0.0, 0.0, 5.218], [-4.174, 0.0, 5.218], [-2.087, 1.476, 5.218], [-6.262, 1.476, 5.218], [-4.179, 4.304, 7.181], [-8.348, 4.565, 7.425], [-1.979, 2.962, 7.29], [-6.364, 2.918, 7.343], [-4.029, 5.673, 9.254], [-6.271, 1.478, 9.778], [-1.645, 1.705, 9.623], [-0.422, 5.349, 9.986], [-6.737, 3.877, 10.61], [-2.877, 3.594, 10.94], [-0.107, 2.443, 12.016], [-3.057, 0.753, 11.848], [-6.533, 5.815, 12.284], [-0.712, 5.625, 12.667], [-5.397, 3.011, 12.746], [-2.405, 3.962, 13.808], [-6.923, 1.607, 14.527], [-3.593, 1.787, 14.111], [-7.726, 4.174, 14.821], [-1.277, 1.161, 14.848], [-4.861, 5.672, 14.819], [-7.356, 1.107, 17.184], [-4.749, 2.748, 16.17], [-1.805, 4.529, 16.691], [-2.041, 1.509, 18.025], [-7.45, 4.069, 17.977], [-4.592, 5.61, 17.756], [-0.466, 5.789, 20.336], [-5.26, 2.4, 19.275], [-2.548, 4.107, 19.499]]}, "structure_relaxed_in_r2scan": {"lattice_angstrom": [[0.0, 5.904, 0.0], [-8.349, 0.0, 0.0], [2.843, 2.491, 35.206]], "species": ["Zr", "Zr", "Zr", "P", "P", "P", "P", "Zr", "Zr", "Zr", "Zr", "P", "Zr", "P", "In", "In", "In", "P", "In", "P", "In", "In", "P", "P", "In", "In", "P", "P", "In", "In", "P", "P", "In", "In", "P", "P", "In", "In", "P", "P", "In", "In", "P", "P", "P", "P", "In", "In", "In", "In", "P", "Zr", "P", "In", "Zr", "Zr", "Zr", "P", "Zr", "Zr", "P", "P", "Zr", "Zr", "Zr", "Zr", "Zr", "Zr", "Zr", "Zr", "Zr", "Zr", "Zr", "Zr"], "cartesian_positions_angstrom": [[-6.344, 4.313, -14.296], [-2.164, 0.633, -14.312], [-0.904, 3.363, -14.727], [-7.134, 1.862, -14.359], [-8.411, 5.152, -12.982], [-4.46, 5.641, -13.197], [-2.416, 2.609, -12.573], [-4.971, 2.178, -12.57], [-2.35, 5.057, -11.672], [-8.147, 2.528, -11.931], [-6.33, 5.517, -11.126], [-0.518, 0.693, -10.272], [-2.556, 2.368, -9.837], [-4.192, 4.538, -9.649], [-5.925, 2.537, -9.72], [-0.262, 4.095, -9.347], [-4.171, 5.845, -7.34], [-2.147, 1.539, -7.357], [-0.04, 0.07, -7.259], [-6.243, 1.492, -7.356], [-2.087, 2.952, -5.218], [-6.262, 2.952, -5.218], [-4.174, 4.428, -5.218], [0.0, 4.428, -5.218], [0.0, 0.0, -3.131], [-4.174, 0.0, -3.131], [-2.087, 1.476, -3.131], [-6.262, 1.476, -3.131], [-6.262, 2.952, -1.044], [-2.087, 2.952, -1.044], [0.0, 4.428, -1.044], [-4.174, 4.428, -1.044], [-4.174, 0.0, 1.044], [0.0, 0.0, 1.044], [-6.262, 1.476, 1.044], [-2.087, 1.476, 1.044], [-2.087, 2.952, 3.131], [-6.262, 2.952, 3.131], [-4.174, 4.428, 3.131], [0.0, 4.428, 3.131], [0.0, 0.0, 5.218], [-4.174, 0.0, 5.218], [-2.087, 1.476, 5.218], [-6.262, 1.476, 5.218], [-4.2, 4.309, 7.184], [-8.332, 4.592, 7.437], [-1.976, 3.022, 7.255], [-6.393, 2.866, 7.396], [-3.908, 5.85, 9.125], [-6.154, 1.605, 9.961], [-1.661, 1.895, 9.641], [-0.409, 5.522, 9.94], [-6.758, 4.062, 10.644], [-3.012, 3.738, 10.922], [-0.164, 2.585, 12.0], [-3.214, 0.85, 11.788], [-6.7, 5.923, 12.417], [-0.894, 5.609, 12.551], [-5.487, 3.138, 12.787], [-2.605, 4.032, 13.874], [-7.03, 1.744, 14.546], [-3.697, 1.805, 14.145], [-7.938, 4.189, 14.838], [-1.309, 1.141, 14.704], [-5.048, 5.824, 15.061], [-7.693, 1.561, 17.289], [-5.071, 2.959, 16.101], [-1.924, 4.684, 16.753], [-2.482, 1.654, 17.608], [-7.439, 4.484, 17.99], [-4.524, 5.526, 18.14], [-0.81, 6.386, 20.125], [-5.279, 2.548, 19.107], [-2.07, 3.667, 19.654]]}}, {"contact_face": "(10-11)", "contact_strains_percent": [3.5, -6.2], "area_angstrom2": 73.9, "formula": "In31P38Zr47", "electron_barrier_eV": 0.19, "hole_barrier_eV": 1.15, "interface_energy_J_per_m2": -2.58, "k_mesh": [4, 4, 1], "largest_force_eV_per_angstrom": 0.054, "relaxation_settled": true, "thickest_mixed_layer_angstrom": 4.3, "contact_atoms": 47, "contact_atoms_over_3.6_angstrom_from_the_semiconductors": 16, "structure_from_the_learned_potential": {"lattice_angstrom": [[4.174, 5.904, 0.0], [-8.349, 5.904, 0.0], [-2.698, 1.988, 37.418]], "species": ["Zr", "Zr", "Zr", "Zr", "Zr", "Zr", "Zr", "Zr", "P", "P", "P", "P", "Zr", "Zr", "Zr", "Zr", "Zr", "Zr", "P", "P", "P", "Zr", "In", "In", "In", "In", "In", "In", "P", "P", "P", "In", "In", "In", "P", "P", "P", "In", "In", "In", "P", "P", "P", "In", "In", "In", "P", "P", "P", "In", "In", "In", "P", "P", "P", "In", "In", "In", "P", "P", "P", "In", "In", "In", "P", "P", "P", "P", "In", "P", "In", "P", "In", "In", "Zr", "P", "In", "In", "Zr", "In", "P", "P", "Zr", "Zr", "Zr", "Zr", "Zr", "Zr", "P", "P", "P", "P", "Zr", "Zr", "Zr", "Zr", "Zr", "Zr", "Zr", "Zr", "Zr", "Zr", "Zr", "Zr", "Zr", "Zr", "Zr", "Zr", "Zr", "Zr", "Zr", "Zr", "Zr", "Zr", "Zr", "Zr"], "cartesian_positions_angstrom": [[1.253, 6.382, -14.902], [-1.807, 6.655, -14.967], [-4.878, 6.403, -14.814], [1.573, 3.39, -14.699], [-4.398, 3.412, -14.695], [0.289, 0.522, -14.315], [-1.336, 3.345, -14.275], [-3.581, 9.255, -14.252], [-2.91, 5.139, -13.236], [-5.884, 7.7, -12.799], [-1.527, 8.421, -12.656], [2.23, 7.074, -12.578], [-0.384, 5.836, -12.167], [2.996, 4.556, -11.954], [-6.256, 5.148, -11.772], [-3.559, 7.033, -11.655], [0.201, 2.332, -11.56], [-3.282, 3.304, -11.543], [1.003, 4.428, -10.294], [-8.096, 5.912, -10.123], [-4.387, 5.125, -9.897], [1.998, 6.698, -9.716], [-1.186, 7.644, -9.744], [-5.438, 8.228, -9.542], [-1.474, 4.014, -9.263], [-4.181, 5.859, -7.352], [-4.193, 11.833, -7.354], [-0.262, 5.751, -7.299], [1.925, 7.316, -7.278], [-2.169, 7.474, -7.327], [-6.267, 7.378, -7.262], [-2.087, 8.855, -5.218], [-6.262, 8.855, -5.218], [-2.087, 2.952, -5.218], [-4.174, 4.428, -5.218], [-4.174, 10.331, -5.218], [0.0, 4.428, -5.218], [-4.174, 5.904, -3.131], [-4.174, 11.807, -3.131], [0.0, 5.904, -3.131], [-2.087, 7.38, -3.131], [-6.262, 7.38, -3.131], [2.087, 7.38, -3.131], [-2.087, 8.855, -1.044], [-6.262, 8.855, -1.044], [-2.087, 2.952, -1.044], [-4.174, 4.428, -1.044], [-4.174, 10.331, -1.044], [0.0, 4.428, -1.044], [-4.174, 5.904, 1.044], [-8.349, 5.904, 1.044], [0.0, 5.904, 1.044], [-2.087, 7.38, 1.044], [-6.262, 7.38, 1.044], [2.087, 7.38, 1.044], [-2.087, 8.855, 3.131], [-6.262, 8.855, 3.131], [-2.087, 2.952, 3.131], [-4.174, 4.428, 3.131], [-4.174, 10.331, 3.131], [0.0, 4.428, 3.131], [-4.174, 5.904, 5.218], [-8.349, 5.904, 5.218], [0.0, 5.904, 5.218], [-2.087, 7.38, 5.218], [-6.262, 7.38, 5.218], [2.087, 7.38, 5.218], [-0.141, 4.276, 7.119], [-1.998, 9.031, 7.151], [-4.23, 10.371, 7.345], [-6.348, 8.821, 7.322], [-4.072, 4.507, 7.422], [-2.114, 2.631, 7.502], [-0.217, 5.797, 9.104], [-4.102, 9.057, 9.504], [-1.759, 7.954, 9.546], [-4.263, 5.71, 9.747], [2.598, 5.872, 10.194], [0.83, 8.382, 10.228], [1.36, 2.982, 10.286], [-1.498, 4.189, 10.788], [-3.097, 10.999, 10.743], [-1.658, 9.033, 11.984], [-5.9, 6.863, 12.069], [-0.929, 2.031, 12.324], [0.344, 5.33, 12.305], [-3.173, 4.965, 12.637], [-4.615, 10.236, 12.77], [0.586, 7.969, 12.935], [-3.496, 7.706, 13.202], [1.267, 3.034, 13.392], [-5.836, 4.991, 13.79], [-1.363, 6.757, 14.572], [-7.709, 6.696, 14.876], [1.821, 6.751, 15.067], [-0.741, 3.752, 15.122], [-4.661, 6.72, 15.3], [-3.948, 3.572, 15.217], [-2.915, 9.382, 15.452], [2.396, 3.809, 15.602], [3.727, 5.482, 17.708], [0.505, 5.38, 17.587], [-5.589, 5.23, 17.754], [-2.596, 5.429, 17.354], [-4.36, 8.205, 17.997], [0.898, 2.245, 17.749], [-1.112, 8.077, 17.691], [-2.235, 2.344, 17.83], [2.133, 4.03, 20.131], [-0.911, 3.859, 20.1], [-2.914, 9.786, 20.009], [-4.007, 3.951, 20.289], [-5.913, 6.813, 20.245], [-0.647, 0.777, 20.54], [-2.67, 6.642, 20.241], [0.454, 6.8, 20.406]]}, "structure_relaxed_in_r2scan": {"lattice_angstrom": [[4.174, 5.904, 0.0], [-8.349, 5.904, 0.0], [-2.736, 2.059, 37.371]], "species": ["Zr", "Zr", "Zr", "Zr", "Zr", "Zr", "Zr", "Zr", "P", "P", "P", "P", "Zr", "Zr", "Zr", "Zr", "Zr", "Zr", "P", "P", "P", "Zr", "In", "In", "In", "In", "In", "In", "P", "P", "P", "In", "In", "In", "P", "P", "P", "In", "In", "In", "P", "P", "P", "In", "In", "In", "P", "P", "P", "In", "In", "In", "P", "P", "P", "In", "In", "In", "P", "P", "P", "In", "In", "In", "P", "P", "P", "P", "In", "P", "In", "P", "In", "In", "Zr", "P", "In", "In", "Zr", "In", "P", "P", "Zr", "Zr", "Zr", "Zr", "Zr", "Zr", "P", "P", "P", "P", "Zr", "Zr", "Zr", "Zr", "Zr", "Zr", "Zr", "Zr", "Zr", "Zr", "Zr", "Zr", "Zr", "Zr", "Zr", "Zr", "Zr", "Zr", "Zr", "Zr", "Zr", "Zr", "Zr", "Zr"], "cartesian_positions_angstrom": [[1.261, 6.285, -14.871], [-1.816, 6.652, -14.941], [-4.891, 6.398, -14.747], [1.573, 3.268, -14.769], [-4.428, 3.405, -14.706], [0.258, 0.486, -14.232], [-1.341, 3.293, -14.28], [-3.592, 9.282, -14.252], [-2.882, 5.11, -13.231], [-5.92, 7.688, -12.734], [-1.556, 8.435, -12.651], [2.149, 7.057, -12.533], [-0.413, 5.885, -12.156], [2.913, 4.49, -11.943], [-6.318, 5.131, -11.738], [-3.561, 7.046, -11.689], [0.137, 2.273, -11.527], [-3.328, 3.318, -11.526], [0.909, 4.378, -10.286], [-8.173, 5.848, -10.084], [-4.421, 5.091, -9.887], [1.917, 6.648, -9.731], [-1.257, 7.682, -9.744], [-5.327, 8.345, -9.538], [-1.559, 3.763, -9.123], [-4.201, 5.87, -7.36], [-4.165, 11.845, -7.379], [-0.327, 5.66, -7.374], [1.955, 7.324, -7.293], [-2.156, 7.463, -7.316], [-6.249, 7.43, -7.305], [-2.087, 8.855, -5.218], [-6.262, 8.855, -5.218], [-2.087, 2.952, -5.218], [-4.174, 4.428, -5.218], [-4.174, 10.331, -5.218], [0.0, 4.428, -5.218], [-4.174, 5.904, -3.131], [-4.174, 11.807, -3.131], [0.0, 5.904, -3.131], [-2.087, 7.38, -3.131], [-6.262, 7.38, -3.131], [2.087, 7.38, -3.131], [-2.087, 8.855, -1.044], [-6.262, 8.855, -1.044], [-2.087, 2.952, -1.044], [-4.174, 4.428, -1.044], [-4.174, 10.331, -1.044], [0.0, 4.428, -1.044], [-4.174, 5.904, 1.044], [-8.349, 5.904, 1.044], [0.0, 5.904, 1.044], [-2.087, 7.38, 1.044], [-6.262, 7.38, 1.044], [2.087, 7.38, 1.044], [-2.087, 8.855, 3.131], [-6.262, 8.855, 3.131], [-2.087, 2.952, 3.131], [-4.174, 4.428, 3.131], [-4.174, 10.331, 3.131], [0.0, 4.428, 3.131], [-4.174, 5.904, 5.218], [-8.349, 5.904, 5.218], [0.0, 5.904, 5.218], [-2.087, 7.38, 5.218], [-6.262, 7.38, 5.218], [2.087, 7.38, 5.218], [-0.106, 4.311, 7.134], [-1.946, 9.028, 7.162], [-4.175, 10.357, 7.351], [-6.32, 8.819, 7.353], [-4.053, 4.533, 7.473], [-2.061, 2.651, 7.495], [-0.184, 5.813, 9.141], [-4.091, 8.977, 9.485], [-1.762, 7.896, 9.544], [-4.414, 5.731, 9.754], [2.622, 5.96, 10.192], [0.831, 8.474, 10.16], [1.376, 3.032, 10.301], [-1.448, 4.173, 10.801], [-3.136, 10.936, 10.739], [-1.656, 9.067, 11.987], [-5.976, 6.868, 12.056], [-0.932, 2.078, 12.333], [0.341, 5.358, 12.316], [-3.206, 5.001, 12.598], [-4.727, 10.229, 12.723], [0.591, 7.998, 12.916], [-3.516, 7.717, 13.158], [1.254, 3.04, 13.388], [-5.795, 5.018, 13.794], [-1.372, 6.78, 14.538], [-7.73, 6.711, 14.896], [1.79, 6.792, 15.055], [-0.764, 3.76, 15.138], [-4.61, 6.714, 15.327], [-3.993, 3.583, 15.2], [-2.96, 9.415, 15.4], [2.393, 3.826, 15.588], [3.678, 5.434, 17.681], [0.508, 5.359, 17.558], [-5.621, 5.228, 17.735], [-2.625, 5.386, 17.418], [-4.381, 8.18, 17.991], [0.905, 2.228, 17.78], [-1.162, 8.088, 17.631], [-2.257, 2.323, 17.856], [2.112, 4.042, 20.195], [-0.931, 3.901, 19.958], [-2.91, 9.794, 20.018], [-4.026, 3.958, 20.249], [-5.928, 6.855, 20.235], [-0.635, 0.81, 20.458], [-2.672, 6.71, 20.225], [0.444, 6.82, 20.355]]}}], "notes_on_the_results": {"notes": ["in cells 1 and 2 the two interfaces together are rich in the semiconductor's anions, as the search could choose among a face's endings and add atoms; a real contact with fewer to draw on could have another barrier", "the chemical potentials given are in the middle of the range that the two crystals allow; the search could add or remove atoms at those, as if from a reservoir, and the interface energy includes what that gained; had the two crystals been their only source, with pure elements left over, the same cells would give about −2.5 J/m², or less if those elements reacted in turn", "in all of its cells the two crystals have mixed, so the interface isn't abrupt: the barrier there is that of the mixed layer found, and not of the contact's own crystal and face, and the interface energy includes the heat of that reaction, as far as this thin cell and short search let it go"]}, "run_times": ["structure search with the learned potential PET-MAD, 7 runs (74 to 159 atoms): 341 to 696 s each on 16 vCPUs (AMD EPYC, Intel Xeon).", "r²SCAN relaxation in our DFT code, 2 runs (74 to 116 atoms): 126 to 142 s each on 16 vCPUs (AMD EPYC).", "r²SCAN single point in our DFT code (74 atoms): 130 s on 16 vCPUs (AMD EPYC).", "r²SCAN single point in our DFT code (116 atoms): 150 s on 16 vCPUs (AMD EPYC)."]}